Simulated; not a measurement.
{"formula": "SrBi2Nb2O9", "space_group": "Cmc2_1", "property": "the optical frequencies, with the atoms that move in each", "method": {"name": "lattice dynamics at Γ, starting from the crystal as relaxed in revPBE+D3", "program": "our DFT code", "run_in": "revPBE+D3", "as_run": ["Our DFT code calculated the vibrations at Γ by perturbation theory in revPBE+D3, for the relaxed crystal."], "in_general": "The harmonic frequencies at the zone centre of the primitive cell are calculated in the ground state's own method and magnetic order, for a metal or an insulator. They leave out the longitudinal shift, anharmonicity and the rest of the zone, so they can't show that a crystal is stable. Against 15 or more crystals' measurements, r²SCAN's and HSE06's highest frequency was typically 2 or 3% off, more if soft. Our DFT code gives the force constants, or VASP the forces on displaced atoms, from which our own scripts take them. The scripts impose the crystal's symmetry and the acoustic sum rule, and find the modes."}, "notes": ["Our DFT code calculated the vibrations at Γ by perturbation theory in revPBE+D3, for the relaxed crystal."], "structure": {"cell": {"a": 24.764, "b": 5.563, "c": 5.568}, "sites": [["Sr", "4a", 0, 0.2474, 0], ["Bi", "8b", 0.1993, 0.2228, 0.046], ["Nb", "8b", 0.085, 0.2524, 0.4913], ["O", "4a", 0, 0.3016, 0.4579], ["O", "8b", 0.0687, 0.0277, 0.741], ["O", "8b", 0.0875, 0.4623, 0.1805], ["O", "8b", 0.1588, 0.184, 0.4611], ["O", "8b", 0.248, 0.4905, 0.2679]], "relaxed_in": "revPBE+D3", "starting_structure": "a calculated one from the Materials Project"}, "values": {"lowest_optical_vibration_at_Γ_in_cm⁻¹": 32, "highest_vibration_at_Γ_without_the_longitudinal_shift_in_cm⁻¹": 864}, "notes_on_the_results": {"notes": ["Optical vibrations at Γ in cm⁻¹, each with the element that has the largest share of its kinetic energy: 32 (58% Bi), 35 (83% Bi), 46 (49% Bi), 48 (51% Bi), 71 (77% Bi), 73 (96% Bi), 78 (79% Bi), 80 (90% Bi), 99 (85% Bi), 104 (58% Nb), 105 (65% Nb), 106 (55% O), 122 (68% O), 122 (53% O), 128 (50% Bi), 132 (79% Sr), 136 (88% Sr), 140 (52% Nb), 143 (65% O), 146 (75% Bi), 150 (75% Sr), 152 (69% Bi), 160 (46% Sr), 165 (77% O), 169 (54% O), 178 (42% O), 180 (55% Sr), 180 (67% O), 197 (78% O), 200 (70% O), 214 (91% O), 216 (83% O), 222 (60% O), 225 (52% Nb), 233 (82% O), 239 (78% O), 243 (89% O), 251 (81% O), 255 (84% O), 260 (94% O), 266 (94% O), 271 (78% O), 283 (83% O), 302 (95% O), 302 (95% O), 304 (55% Nb), 310 (98% O), 317 (71% O), 318 (65% Nb), 319 (63% O), 320 (96% O), 334 (76% O), 351 (56% Nb), 354 (98% O), 359 (99% O), 376 (99% O), 410 (100% O), 412 (89% O), 414 (94% O), 420 (93% O), 428 (85% O), 430 (98% O), 433 (97% O), 436 (91% O), 441 (99% O), 465 (99% O), 498 (96% O), 518 (97% O), 546 (98% O), 560 (97% O), 560 (98% O), 578 (97% O), 586 (93% O), 626 (86% O), 631 (88% O), 634 (87% O), 636 (86% O), 725 (96% O), 775 (87% O), 863 (99% O), 864 (99% O). In a polar crystal these are the transverse frequencies.", "Each element's frequency in cm⁻¹, if one of its atoms moved in every primitive cell, all in step, with the other atoms held, as a root mean square over sites and directions: Sr 153, Bi 114, Nb 283 and O 422. The root mean square of all the frequencies at Γ, with the three acoustic ones as zero, is 360 cm⁻¹."]}, "run_times": {"this_calculation": ["Our DFT code, revPBE+D3 DFPT Γ-point phonons with their ground state (28 atoms, 48 k-points): 1.9 min on 16 vCPUs (Intel Xeon)."]}}